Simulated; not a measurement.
{"film": "amorphous In–Ga–Zn oxide (In:Ga:Zn = 3:1:1)", "defect": "one H in an oxygen vacancy", "method": "Plane-wave PAW DFT in VASP 6.6.1, with the potentials In_d, Ga_d_GW, Zn, O and H, at 450 eV, in a periodic amorphous cell of about 72 metal atoms, made self-consistent at the one k-point (¼, ¼, ¼). Each run begins with a rough one in PBEsol, which in a charged cell gives a BRMIX warning, as it starts from neutral atoms. Every run is a single point at a structure that r²SCAN relaxed in our DFT code, in a cell that a learned potential had quenched. A defect's structure is a minimum from a search about one site. It needn't be the lowest there, nor its charge the stable one. The cell has one defect for about 100 O, and a uniform background cancels any charge. Its O are matched to the perfect film's by the least movement, which also names any vacant site, and a distance from the defect is from the nearest of that site and its H. r²SCAN and LAK are meta-GGAs, and HSE06 is a screened hybrid. A quadrupole coupling, as NMR sees it, is C_Q = eQV_zz/h, where V_zz is the largest principal value in size of the electric field gradient at the nucleus, with the atoms at rest and no spin. η is that tensor's asymmetry, from 0 to 1, and near 1 the sign of C_Q means little. Q is 2.85783 for ²H, −25.58 for ¹⁷O, 772 for ¹¹⁵In, 107 for ⁷¹Ga and 122 for ⁶⁷Zn, in mb (Pyykkö, Mol. Phys. 116, 1328, 2018), the last good to 8%. The cores are frozen, so their polarisation is left out. The atoms described are any H, any hydroxyl's O, the nearest metal to any H on metal and, where electrons are trapped, the nearby metal or pair of metals whose spheres gain most s electrons in r²SCAN. Beside an H, those must also match the metals that hold the electrons in our DFT code. If that leaves no O or no metal, the most changed one is added, which is that within 4 Å whose 1s level the defect moves most, up or down. In, Ga and Zn count as bonded to O within 2.65, 2.35 and 2.5 Å, and to H within 2.45, 2.2 and 2.25, and H to O within 1.3. Sites with no such form, which can be most of them, give no value. Two sites that lead to one form count once, and a quantity is over those that have it in all its methods.", "film's_making": "The film is modelled by 8 cubic, periodic and stoichiometric cells of 168 atoms, with no surface and no hydrogen of their own. A learned potential cooled each from a melt, at 10 K/ps from 1,900 to 700 K, at no pressure. r²SCAN relaxed the cells to zero pressure, though a cube keeps a shear stress of about 1 GPa, and aged them: it put a vacancy (neutral, and +2) or a proton at each O, or a hydride beside each metal atom, relaxed, undid that and relaxed again, and kept any form that was over 0.04 eV lower with no O–O or metal–metal bond. A wider search can still find lower ones. A sputtered or ALD film isn't made so, and its structure may differ.", "known_errors": "Against PySCF's r²SCAN with all electrons in 11 small molecules, the gradients at In, Ga and Zn were on average 10 to 12% too small with the usual potentials, and 2 to 4% with semicore ones, which free the next s and p shells. With either they were about 4% too small at O, and 3% too large at H. In four cells of amorphous InGaZnO₄, semicore potentials raised In's by 10%, Ga's by 9% and Zn's by 4%. No value here is corrected for that. In five defects' cells with the usual potentials, a cutoff of 600 eV or four k-points moved an element's in r²SCAN by under 1% on average. No larger cell was tried, and no second code has repeated a film.", "lab_check": "Against seven measured couplings of Zn, Ga and O in crystalline oxides and hydroxides, r²SCAN's median miss was 20%, which misses our bar of 15%, LAK's 20% and HSE06's 18%. r²SCAN's were 20 to 26% too small at three Ga, 43% at the one Zn, and up to 17% too large at three O. With semicore potentials, which we tried afterwards, its median miss was 18%. We found none at In or H, or in a film.", "summary_of": "Quadrupole couplings", "density_g/cm³": 6.27, "cells": 8, "the size of ²H's C_Q at an H on metal at charge +1, in MHz": {"values": 24, "how_many_of_those_are_of_a_form_that": {"leaves a lasting rearrangement of the film": 4}, "mean": {"r²SCAN": 0.052, "LAK": 0.054, "HSE06": 0.053}, "standard_deviation": {"r²SCAN": 0.017, "LAK": 0.018, "HSE06": 0.017}, "least": {"r²SCAN": 0.016, "LAK": 0.016, "HSE06": 0.017}, "most": {"r²SCAN": 0.088, "LAK": 0.092, "HSE06": 0.09}, "mean_by_the_atom's_neighbours,_or_for_a_hydroxyl's_H_by_its_O's": {"In2 (7 values)": {"r²SCAN": 0.05, "LAK": 0.052, "HSE06": 0.052}, "InGa (7 values)": {"r²SCAN": 0.059, "LAK": 0.061, "HSE06": 0.06}, "InZn (4 values)": {"r²SCAN": 0.046, "LAK": 0.048, "HSE06": 0.049}}}, "the size of ²H's C_Q at an H on metal at charge −1 (with two electrons trapped on metals), in MHz": {"values": 30, "how_many_of_those_are_of_a_form_that": {"is shallow in r²SCAN, and may ionise in a larger cell": 23, "is of a sort that in HSE06 is almost never as stable as charge +1, except in Ga-rich films with no In": 30, "lies over another that a wider search found at its site": 17, "leaves a lasting rearrangement of the film": 4, "relaxes to another structure in HSE06": 1}, "mean": {"r²SCAN": 0.06, "LAK": 0.062, "HSE06": 0.061}, "standard_deviation": {"r²SCAN": 0.019, "LAK": 0.019, "HSE06": 0.019}, "least": {"r²SCAN": 0.021, "LAK": 0.022, "HSE06": 0.022}, "most": {"r²SCAN": 0.1, "LAK": 0.103, "HSE06": 0.104}, "mean_by_the_atom's_neighbours,_or_for_a_hydroxyl's_H_by_its_O's": {"In2 (5 values)": {"r²SCAN": 0.046, "LAK": 0.048, "HSE06": 0.047}, "InGa (3 values)": {"r²SCAN": 0.07, "LAK": 0.073, "HSE06": 0.072}, "InZn (12 values)": {"r²SCAN": 0.066, "LAK": 0.068, "HSE06": 0.068}}}, "the size of ¹¹⁵In's C_Q at a metal with a share of the trapped electrons at charge −1 (with two electrons trapped on metals), in MHz": {"values": 33, "how_many_of_those_are_of_a_form_that": {"is shallow in r²SCAN, and may ionise in a larger cell": 24, "is of a sort that in HSE06 is almost never as stable as charge +1, except in Ga-rich films with no In": 33, "lies over another that a wider search found at its site": 17, "leaves a lasting rearrangement of the film": 4}, "mean": {"r²SCAN": 269, "LAK": 277, "HSE06": 286}, "standard_deviation": {"r²SCAN": 87, "LAK": 89, "HSE06": 93}, "least": {"r²SCAN": 64, "LAK": 60, "HSE06": 63}, "most": {"r²SCAN": 505, "LAK": 514, "HSE06": 539}, "mean_by_the_atom's_neighbours,_or_for_a_hydroxyl's_H_by_its_O's": {"3 O (7 values)": {"r²SCAN": 284, "LAK": 293, "HSE06": 302}, "4 O (21 values)": {"r²SCAN": 273, "LAK": 283, "HSE06": 291}, "5 O (3 values)": {"r²SCAN": 140, "LAK": 143, "HSE06": 148}}}, "the size of ¹¹⁵In's C_Q at the nearest metal to an H on metal at charge +1, in MHz": {"values": 10, "how_many_of_those_are_of_a_form_that": {"leaves a lasting rearrangement of the film": 3}, "mean": {"r²SCAN": 199, "LAK": 197, "HSE06": 211}, "standard_deviation": {"r²SCAN": 95, "LAK": 95, "HSE06": 101}, "least": {"r²SCAN": 75, "LAK": 76, "HSE06": 79}, "most": {"r²SCAN": 360, "LAK": 360, "HSE06": 377}, "mean_by_the_atom's_neighbours,_or_for_a_hydroxyl's_H_by_its_O's": {"4 O and 1 H (6 values)": {"r²SCAN": 209, "LAK": 206, "HSE06": 222}, "5 O and 1 H (4 values)": {"r²SCAN": 185, "LAK": 184, "HSE06": 194}}}, "the size of ¹¹⁵In's C_Q at the nearest metal to an H on metal at charge −1 (with two electrons trapped on metals), in MHz": {"values": 11, "how_many_of_those_are_of_a_form_that": {"is shallow in r²SCAN, and may ionise in a larger cell": 9, "is of a sort that in HSE06 is almost never as stable as charge +1, except in Ga-rich films with no In": 11, "lies over another that a wider search found at its site": 6, "leaves a lasting rearrangement of the film": 1}, "mean": {"r²SCAN": 285, "LAK": 284, "HSE06": 298}, "standard_deviation": {"r²SCAN": 76, "LAK": 75, "HSE06": 80}, "least": {"r²SCAN": 154, "LAK": 153, "HSE06": 162}, "most": {"r²SCAN": 439, "LAK": 433, "HSE06": 459}, "mean_by_the_atom's_neighbours,_or_for_a_hydroxyl's_H_by_its_O's": {"4 O and 1 H (4 values)": {"r²SCAN": 339, "LAK": 336, "HSE06": 354}, "5 O and 1 H (6 values)": {"r²SCAN": 250, "LAK": 250, "HSE06": 262}}}, "the size of ¹⁷O's C_Q at the most changed O within 4 Å at charge +1, in MHz": {"values": 24, "how_many_of_those_are_of_a_form_that": {"leaves a lasting rearrangement of the film": 4}, "mean": {"r²SCAN": 3.32, "LAK": 3.09, "HSE06": 3.47}, "standard_deviation": {"r²SCAN": 1.31, "LAK": 1.17, "HSE06": 1.39}, "least": {"r²SCAN": 1.23, "LAK": 1.15, "HSE06": 1.24}, "most": {"r²SCAN": 5.47, "LAK": 5.03, "HSE06": 5.77}, "mean_by_the_atom's_neighbours,_or_for_a_hydroxyl's_H_by_its_O's": {"In2Zn2 (5 values)": {"r²SCAN": 3.07, "LAK": 2.92, "HSE06": 3.18}, "In3 (3 values)": {"r²SCAN": 4.48, "LAK": 4.03, "HSE06": 4.79}, "In3Ga (4 values)": {"r²SCAN": 2.13, "LAK": 2.0, "HSE06": 2.23}}}, "the size of ¹⁷O's C_Q at the most changed O within 4 Å at charge −1 (with two electrons trapped on metals), in MHz": {"values": 30, "how_many_of_those_are_of_a_form_that": {"is shallow in r²SCAN, and may ionise in a larger cell": 23, "is of a sort that in HSE06 is almost never as stable as charge +1, except in Ga-rich films with no In": 30, "lies over another that a wider search found at its site": 17, "leaves a lasting rearrangement of the film": 4, "relaxes to another structure in HSE06": 1}, "mean": {"r²SCAN": 3.61, "LAK": 3.39, "HSE06": 3.8}, "standard_deviation": {"r²SCAN": 1.28, "LAK": 1.18, "HSE06": 1.31}, "least": {"r²SCAN": 1.15, "LAK": 1.19, "HSE06": 1.35}, "most": {"r²SCAN": 5.54, "LAK": 5.24, "HSE06": 5.75}, "mean_by_the_atom's_neighbours,_or_for_a_hydroxyl's_H_by_its_O's": {"In2Ga (3 values)": {"r²SCAN": 3.97, "LAK": 3.72, "HSE06": 4.12}, "In2Zn (3 values)": {"r²SCAN": 5.26, "LAK": 4.93, "HSE06": 5.46}, "In3 (4 values)": {"r²SCAN": 4.35, "LAK": 3.98, "HSE06": 4.63}, "In3Ga (3 values)": {"r²SCAN": 2.33, "LAK": 2.24, "HSE06": 2.42}, "In3Zn (5 values)": {"r²SCAN": 2.58, "LAK": 2.44, "HSE06": 2.77}, "In4 (3 values)": {"r²SCAN": 2.29, "LAK": 2.13, "HSE06": 2.53}}}, "the size of ⁶⁷Zn's C_Q at a metal with a share of the trapped electrons at charge −1 (with two electrons trapped on metals), in MHz": {"values": 5, "how_many_of_those_are_of_a_form_that": {"is shallow in r²SCAN, and may ionise in a larger cell": 5, "leaves a lasting rearrangement of the film": 1, "is of a sort that in HSE06 is almost never as stable as charge +1, except in Ga-rich films with no In": 5, "lies over another that a wider search found at its site": 3}, "mean": {"r²SCAN": 23.4, "LAK": 24.2, "HSE06": 24.4}, "standard_deviation": {"r²SCAN": 12.1, "LAK": 12.1, "HSE06": 12.1}, "least": {"r²SCAN": 11.4, "LAK": 12.1, "HSE06": 12.5}, "most": {"r²SCAN": 37.0, "LAK": 38.0, "HSE06": 37.9}}, "the size of ⁶⁷Zn's C_Q at the nearest metal to an H on metal at charge +1, in MHz": {"values": 6, "mean": {"r²SCAN": 18.9, "LAK": 19.2, "HSE06": 19.3}, "standard_deviation": {"r²SCAN": 8.0, "LAK": 8.1, "HSE06": 8.1}, "least": {"r²SCAN": 8.9, "LAK": 9.0, "HSE06": 8.9}, "most": {"r²SCAN": 31.2, "LAK": 31.8, "HSE06": 31.7}}, "the size of ⁶⁷Zn's C_Q at the nearest metal to an H on metal at charge −1 (with two electrons trapped on metals), in MHz": {"values": 14, "how_many_of_those_are_of_a_form_that": {"is of a sort that in HSE06 is almost never as stable as charge +1, except in Ga-rich films with no In": 14, "is shallow in r²SCAN, and may ionise in a larger cell": 11, "lies over another that a wider search found at its site": 7, "leaves a lasting rearrangement of the film": 2, "relaxes to another structure in HSE06": 1}, "mean": {"r²SCAN": 18.3, "LAK": 18.6, "HSE06": 18.8}, "standard_deviation": {"r²SCAN": 6.0, "LAK": 6.2, "HSE06": 6.2}, "least": {"r²SCAN": 5.9, "LAK": 6.1, "HSE06": 6.0}, "most": {"r²SCAN": 27.4, "LAK": 28.0, "HSE06": 27.7}, "mean_by_the_atom's_neighbours,_or_for_a_hydroxyl's_H_by_its_O's": {"3 O and 1 H (9 values)": {"r²SCAN": 17.2, "LAK": 17.4, "HSE06": 17.9}, "4 O and 1 H (4 values)": {"r²SCAN": 23.2, "LAK": 23.9, "HSE06": 23.8}}}, "the size of ⁷¹Ga's C_Q at a metal with a share of the trapped electrons at charge −1 (with two electrons trapped on metals), in MHz": {"values": 14, "how_many_of_those_are_of_a_form_that": {"is shallow in r²SCAN, and may ionise in a larger cell": 9, "lies over another that a wider search found at its site": 11, "is of a sort that in HSE06 is almost never as stable as charge +1, except in Ga-rich films with no In": 14, "leaves a lasting rearrangement of the film": 3, "relaxes to another structure in HSE06": 1}, "mean": {"r²SCAN": 18.8, "LAK": 19.7, "HSE06": 19.4}, "standard_deviation": {"r²SCAN": 6.9, "LAK": 7.2, "HSE06": 7.2}, "least": {"r²SCAN": 10.1, "LAK": 9.6, "HSE06": 10.3}, "most": {"r²SCAN": 35.6, "LAK": 36.3, "HSE06": 36.6}}, "the size of ⁷¹Ga's C_Q at the nearest metal to an H on metal at charge +1, in MHz": {"values": 8, "how_many_of_those_are_of_a_form_that": {"leaves a lasting rearrangement of the film": 1}, "mean": {"r²SCAN": 17.1, "LAK": 17.2, "HSE06": 17.6}, "standard_deviation": {"r²SCAN": 8.1, "LAK": 8.1, "HSE06": 8.3}, "least": {"r²SCAN": 6.7, "LAK": 6.8, "HSE06": 6.8}, "most": {"r²SCAN": 32.1, "LAK": 32.2, "HSE06": 33.0}, "mean_by_the_atom's_neighbours,_or_for_a_hydroxyl's_H_by_its_O's": {"3 O and 1 H (3 values)": {"r²SCAN": 17.0, "LAK": 17.0, "HSE06": 17.5}, "4 O and 1 H (5 values)": {"r²SCAN": 17.2, "LAK": 17.3, "HSE06": 17.7}}}, "the size of ⁷¹Ga's C_Q at the nearest metal to an H on metal at charge −1 (with two electrons trapped on metals), in MHz": {"values": 5, "how_many_of_those_are_of_a_form_that": {"is shallow in r²SCAN, and may ionise in a larger cell": 3, "is of a sort that in HSE06 is almost never as stable as charge +1, except in Ga-rich films with no In": 5, "leaves a lasting rearrangement of the film": 1, "lies over another that a wider search found at its site": 4}, "mean": {"r²SCAN": 17.6, "LAK": 17.6, "HSE06": 18.1}, "standard_deviation": {"r²SCAN": 4.9, "LAK": 4.9, "HSE06": 5.4}, "least": {"r²SCAN": 13.0, "LAK": 12.9, "HSE06": 13.1}, "most": {"r²SCAN": 25.3, "LAK": 25.4, "HSE06": 26.8}}}